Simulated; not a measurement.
{"material": "amorphous Ba₄₅Zn₃₂Si₂₃ oxide", "nominal_atomic_percent": {"Ba": 20.18, "O": 55.16, "Si": 10.31, "Zn": 14.35}, "how_its_cells_were_made": "The learned potential PET-MAD-S 1.6 cooled 6 melts of about 98 atoms (starting temperature 3900 to 4300 K) at 86 to 94 K/ps, with its pressure corrected to DFT's, to 45% of their starting temperature, and then to 300 K in a few ps. VASP, in r²SCAN+rVV10 without spin, then relaxed each glass's atoms and volume at 0 K. Springs kept the hot anions from pairing. So fast a quench leaves more disorder than a real glass has, and the composition may really crystallise or unmix.", "cells": 6, "density": {"method": "The volume that VASP's r²SCAN+rVV10 gave after the learned potential's quench.", "known_error": "It was 4% from the measured density (root mean square) in 45 oxide glasses and dense films.", "g_per_cm3": 4.93}, "thermal_conductivity": {"method": "Calculated by the harmonic theory of Allen and Feldman, in r²SCAN+rVV10 without spin, by our plane-wave PAW DFT code. That relaxed each cell's atoms again at its volume, to 0.003 eV/Å, and found its force constants by perturbation theory, at 500 eV and Γ. They were interpolated to 4×4×4 wavevectors, with the long-ranged forces of the Born charges. A mode's diffusivity sums its couplings to the others by the heat flux, and we gave that sum's delta function a Gaussian's standard deviation of 0.82 to 0.85 meV, which is four spacings of the lower half of the modes. The modes have Bose–Einstein statistics, and the structure is frozen at every temperature. Anharmonicity, the long free paths of sound waves, any electrons' heat and a film's interfaces are left out.", "known_error": "It usually reads low, and it failed its check on films. For about 55 bulk oxide glasses at room temperature, it gave a median 0.8 of the measured value, and 0.65 to 1.1 for eight in ten. About a quarter of those were measured as diffusivities, which we multiplied by our own heat capacities. For 19 oxide and nitride films the median was 0.8 too, but that range was 0.5 to 1.6, and it predicted the changes between one laboratory's films no better than assuming none. In–Zn and In–Ga–Zn oxides read 0.45 to 0.75, and no oxide of Hf or Zr could be checked. Other temperatures are nearly unchecked, and the cold values can be much lower still, as Si₃N₄'s was at 100 K.", "numerical_tests": "In tests on three to fourteen oxide cells each, other k-points, a higher cutoff or HSE06 moved the value at 300 K by under 2%. Twice the atoms moved Al₂O₃'s by 2%, and SiO₂'s by −1 ± 8%. VASP's force constants, with our own sum, agreed within 3% in two cells.", "cautions": ["Some of these results are doubtful; see the notes after them."], "at_300_k_w_per_m_k": 0.454, "its_standard_error_over_the_cells": 0.009, "by_cell_at_300_k_w_per_m_k": {"1": 0.472, "2": 0.471, "3": 0.469, "4": 0.46, "5": 0.416, "6": 0.436}, "thermal_diffusivity_at_300_k_mm2_per_s": 0.232, "by_temperature_w_per_m_k": {"100 K": 0.313, "150 K": 0.374, "200 K": 0.412, "250 K": 0.437, "300 K": 0.454, "400 K": 0.476, "500 K": 0.489, "600 K": 0.496}, "notes_on_the_results": {"cautions": ["In cell 3, some interpolated modes away from Γ are imaginary, and are left out."]}}, "minimum_thermal_conductivity": {"method": "Cahill and Pohl's formula, for comparison, with the speeds of sound from Voigt's averages of VASP's r²SCAN+rVV10 elastic constants. For those a learned potential proposed how the ions follow a strain.", "known_error": "For about 75 oxides and nitrides, the value at 300 K was a median 1.0 times the measured one, and 0.7 to 1.6 for eight in ten. Such cells' Young's moduli average about a fifth under the measured ones, so the speeds are probably a tenth low.", "longitudinal_and_transverse_speeds_km_per_s": [4.07, 1.99], "at_300_k_w_per_m_k": 0.65, "at_high_temperature_w_per_m_k": 0.69}, "thermodynamics": {"method": "Our harmonic sums over the same r²SCAN+rVV10 modes of our DFT code, at constant volume.", "known_error": "They weren't checked against measurements. They leave out anharmonicity, expansion, the glass transition and the configurational entropy.", "heat_capacity_j_per_g_k": {"100 K": 0.212, "150 K": 0.282, "200 K": 0.332, "250 K": 0.369, "300 K": 0.397, "400 K": 0.434, "500 K": 0.457, "600 K": 0.471}, "vibrational_entropy_at_300_k_j_per_k_and_mole_of_atoms": 25.1, "zero_point_energy_mev_per_atom": 63.3}, "vibrations": {"method": "Our sums over the same harmonic r²SCAN+rVV10 modes and Allen–Feldman diffusivities of our DFT code, with the cells pooled. A participation ratio is 1 where all atoms share a mode's energy equally.", "known_error": "They weren't checked against measurements. In four cells of various glasses, VASP's wavenumbers agreed within about 5 cm⁻¹ (root mean square). So small a cell describes the lowest band poorly, and overstates a localised mode's participation ratio.", "columns": ["per cent of the modes", "their mean diffusivity in mm²/s", "per cent of the conductivity at 300 K", "their mean participation ratio at Γ", "per cent of the infrared intensity at Γ, by the Born charges of every cell"], "by_wavenumber_per_cm": {"0 to 100": [18.5, 0.419, 42.7, 0.24, 2.1], "100 to 200": [23.5, 0.229, 28.7, 0.34, 11.9], "200 to 300": [14.1, 0.175, 12.2, 0.28, 14.2], "300 to 400": [9.4, 0.156, 6.5, 0.19, 8.6], "400 to 500": [10.7, 0.127, 5.2, 0.21, 12.5], "500 to 600": [8.4, 0.111, 3.1, 0.16, 7.7], "600 to 700": [2.3, 0.029, 0.2, 0.05, 2.6], "700 to 800": [0.8, 0.021, 0.0, 0.06, 1.9], "800 to 900": [5.9, 0.061, 0.6, 0.08, 17.1], "900 to 1000": [5.1, 0.122, 0.8, 0.09, 17.1], "1000 to 1100": [1.2, 0.086, 0.1, 0.05, 4.2]}}, "dielectric_response": {"method": "Perturbation theory in r²SCAN+rVV10 by our DFT code, on a shifted 2×2×2 mesh, with the ions' part from the harmonic modes at Γ. One soft mode can dominate that part in a cell, so these are medians over every cell.", "known_error": "These weren't themselves checked against measurements. In 356 oxide cells both constants were a median 2% above those of a method in VASP, whose static constant erred by about 25% against measured oxides. That one was 1.6 to 1.8 times too high for five of nine films with much La or Zr, and only 0.4 to 0.6 of the four highest measured constants, those of Nb₂O₅, SrTa₂O₆, LaLuO₃ and a bismuth borate.", "electronic_dielectric_constant": 3.28, "static_dielectric_constant": 13.7, "mean_born_charges_e": {"Ba": 2.66, "O": -2.02, "Si": 2.99, "Zn": 1.87}}, "run_times": ["r²SCAN+rVV10 relaxation, perturbation theory with a field and Allen–Feldman sums in our DFT code, 6 runs (96 to 101 atoms): 476 to 641 s each on 16 vCPUs (AMD EPYC)."]}